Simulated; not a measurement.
{"formula": "RbGdMnS3", "space_group": "Cmcm", "property": "orbital make-up of the electronic states", "method": {"name": "r²SCAN+rVV10, with Löwdin's projections of the states", "program": "our DFT code", "known_error": "In our tests on 61 crystals, our DFT code and VASP agreed within 0.05 eV on a centre and 1 point on a share nine times in ten, but another choice of orbitals often changes a share by 10 to 60% of itself, and typically moves a centre by 0.1 eV, or by 0.3 for an early metal's d and 0.7 for a metal's p."}, "notes": ["Our DFT code projects the states on free atoms' orbitals, made orthogonal by Löwdin's method, and our own script averages over energy, so counts and shares are approximate.", "A shell's centre is the mean energy of the middle 80% of its filled states, over all its element's atoms, and its marks are the means around their 10% and 90% points. Its count includes its share of the bonds, so a formally empty shell has one too.", "r²SCAN puts Gd's filled 4f states about 3 eV too high, and its empty ones too low.", "Energies are from the valence-band top, and states are counted down to −12 eV, or −17 for Rb 4p, Gd 5d and S 3p. A shell may have gaps between its marks, so its centre is a mean and needn't be a level. Weight in a distant band can pull a mark far out, and the centre too.", "The shares of the highest filled and the lowest empty state are means over any states that are degenerate with them. Those within 0.3 eV can differ, since a flatter band nearby can outweigh that state.", "The rest of the states lies in shells that aren't named, such as most elements' outer s, or in no orbital, as between the atoms. Most metals' empty p shells aren't projected on, so their neighbours' counts and shares take in part of that weight.", "The d shell of Gd is wide enough to take in part of the neighbours' states, so its weight in the filled states can be too high.", "These states are calculated without spin–orbit coupling, which would split Gd 4f and Rb 4p.", "The remaining notes are on the crystal's structure and ground state.", "Without a U, the gap in r²SCAN+rVV10 of a compound with moments on an open d shell can be several times too narrow.", "r²SCAN+rVV10 can choose the wrong magnetic order, or give one to a crystal that really has none."], "values": {"filled_shells": {"Rb 4p": {"electrons_per_atom": 6.0, "centre_eV": -10.46, "lower_mark_eV": -10.7, "upper_mark_eV": -10.4}, "Gd 5d": {"electrons_per_atom": 1.9, "centre_eV": null, "lower_mark_eV": null, "upper_mark_eV": -1.1}, "Gd 4f": {"electrons_per_atom": 7.1, "centre_eV": -4.32, "lower_mark_eV": -4.4, "upper_mark_eV": -4.2}, "Mn 3d": {"electrons_per_atom": 5.4, "centre_eV": -2.43, "lower_mark_eV": -3.8, "upper_mark_eV": -0.5}, "S 3p": {"electrons_per_atom": 4.9, "centre_eV": -2.26, "lower_mark_eV": -3.8, "upper_mark_eV": -0.7}}, "shares_within_0.3_eV_of_the_valence_band_top_percent": {"S 3p": 60, "Mn 3d": 32, "Gd 5d": 2, "Gd 4f": 1, "the rest": 4}, "shares_within_0.3_eV_of_the_conduction_band_bottom_percent": {"Mn 3d": 43, "Gd 5d": 31, "Gd 4f": 12, "S 3p": 7, "the rest": 7}, "shares_of_the_highest_filled_state_percent": {"S 3p": 65, "Mn 3d": 28, "Gd 5d": 2, "Gd 4f": 1, "the rest": 4}, "shares_of_the_lowest_empty_state_percent": {"Mn 3d": 43, "Gd 5d": 39, "Gd 4f": 8, "S 3p": 4, "the rest": 6}}, "structure": {"cell": {"a": 4.051, "b": 14.451, "c": 10.717}, "sites": [["Rb", "4c", 0, 0.2607, 0.25], ["Gd", "4a", 0, 0, 0], ["Mn", "4c", 0, 0.5392, 0.25], ["S", "4c", 0, 0.9458, 0.25], ["S", "8f", 0, 0.3774, 0.5621]], "relaxed_in": "r²SCAN+rVV10", "starting_structure": "a calculated one from the Open Quantum Materials Database"}, "ground_state": {"method": "r²SCAN+rVV10", "program": "our DFT code", "energy_above_hull_meV_per_atom": 12, "magnetic_order": "antiferromagnetic"}, "notes_on_the_results": {"notes": ["Part of Gd 5d lies far down, among the s bands, which pull its lower mark down to −12.0 eV, and can pull its centre too, which comes out at −3.63 eV, so neither is given as a value.", "The highest energy at which Rb 4p holds most of the states is −10.28 eV, and the next band begins 5.60 eV above that."]}, "run_times": {"this_property": ["Our DFT code, r²SCAN+rVV10 single point with density of states (24 atoms, 48 k-points, 336-point k-mesh for the density of states, spin-polarised): 4.6 min on 16 vCPUs (Intel Xeon)."]}}